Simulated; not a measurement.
{"formula": "CsBeUN3", "space_group": "P2_1/m", "property": "band gap", "method": {"name": "HSE06, without phonons or spin–orbit coupling, but for the values that name the coupling", "program": "dft", "known_error": "In our three tests on gaps that end in an empty f level, HSE06 without spin–orbit coupling lay 0 to 1.1 eV above the measured optical gap."}, "notes": ["HSE06's band edges were sought on its k-mesh, at points where the ground state's bands lie at or near their edges, and where its own levels pointed to a narrower gap. So a place that symmetry doesn't fix is usually taken from those bands, and is only rough.", "The change that spin–orbit coupling makes to the gap is from HSE06 made self-consistent with it.", "Coordinates of k are in the reciprocal axes of the conventional cell.", "The remaining notes are on the crystal's structure and ground state.", "In our tests against measurement, r²SCAN bound U₂N₃ too strongly, by 0.12 to 0.15 eV per atom, though it had UN's formation energy right."], "structure": {"cell": {"a": 8.078, "b": 3.483, "c": 8.175, "beta": 114.52}, "sites": [["Cs", "2e", 0.2308, 0.25, 0.2737], ["Be", "2e", 0.9023, 0.25, 0.4343], ["U", "2e", 0.3397, 0.25, 0.8162], ["N", "2e", 0.059, 0.25, 0.6463], ["N", "2e", 0.6336, 0.25, 0.0026], ["N", "2e", 0.6691, 0.25, 0.3455]], "relaxed_in": "r²SCAN", "starting_structure": "a calculated one from the Alexandria database"}, "values": {"band_gap_eV": 2.59, "gap_type": "indirect", "valence_top_at": "near k = (0, 0.17, 0)", "conduction_bottom_at": "zone-boundary point k = (0.5, 0, −0.5)", "least_direct_gap_eV": 2.78, "least_direct_gap_at": "near k = (0, 0.13, 0)", "band_gap_with_spin_orbit_eV": 2.47, "least_direct_gap_with_spin_orbit_eV": 2.56}, "ground_state": {"method": "r²SCAN", "program": "dft", "energy_above_hull_meV_per_atom": 25, "band_gap_eV": 1.46, "band_gap_with_spin_orbit_eV": 1.33, "magnetic_order": "none"}, "run_times": {"this_property": ["HSE06 single point with band energies, 2 runs (12 atoms): 59 s (20 k-points, bands at 2 k-points) and 2.1 min (72 k-points, bands at 5 k-points) on 16 vCPUs (Intel Xeon).", "HSE06+SOC single point with band energies (12 atoms, 20 k-points, bands at 2 k-points): 3.9 min on 16 vCPUs (Intel Xeon).", "Together these used 1.9 vCPU-hours."]}}